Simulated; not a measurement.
{"formula": "KIrH2Cl8", "space_group": "P-1", "property": "effective masses", "method": {"name": "r²SCAN+rVV10 without spin–orbit coupling or phonons, as the bare bands' conductivity masses, averaged over each edge's carriers at 300 K", "program": "The DFT code and BoltzTraP2 26.3.1"}, "notes": ["A carrier's mass is the harmonic mean over directions.", "The distance to the next band is the least at one k-point, among the states within 0.1 eV of the edge.", "Spin–orbit coupling on its heavy atoms can change the masses markedly.", "The moments are held in their order, which a real crystal may have lost at 300 K. Another order, even of nearly the same energy, can halve or double a heavy mass.", "Values are capped at 50 mₑ. A heavier mass is only rough, and the interpolation's noise can make it far too light.", "The remaining notes are on the crystal's structure and ground state.", "Without a U, the gap in r²SCAN+rVV10 of a compound with moments on an open d shell can be several times too narrow.", "The magnetic orders were compared without spin–orbit coupling, which is strong on Ir, and can change which is lowest.", "r²SCAN+rVV10 can choose the wrong magnetic order, or give one to a crystal that really has none."], "caution": "Some of these results are doubtful; see the notes after them.", "structure": {"cell": {"a": 5.903, "b": 6.157, "c": 7.777, "alpha": 73.21, "beta": 80.48, "gamma": 82.06}, "sites": [["K", "1a", 0, 0, 0], ["Ir", "1g", 0, 0.5, 0.5], ["H", "2i", 0.3815, 0.1721, 0.2818], ["Cl", "2i", 0.0991, 0.5302, 0.7672], ["Cl", "2i", 0.3242, 0.6608, 0.3454], ["Cl", "2i", 0.202, 0.1401, 0.5523], ["Cl", "2i", 0.4528, 0.2124, 0.1081]], "relaxed_in": "r²SCAN+rVV10", "starting_structure": "a calculated one from the Alexandria database"}, "values": {"electron_mass_mₑ": 6.3, "electron_masses_by_direction_mₑ": {"at 2° from b": 2.3, "at 20° from [10−1]": 40, "at 18° from [101]": "over 50"}, "electron_density_of_states_mass_mₑ": 6.2, "effective_density_of_conduction_states_at_300_K_per_cm3": 3.9e+20, "distance_to_the_next_conduction_band_of_its_spin_eV": 0.05, "hole_mass_mₑ": 7.8, "hole_masses_by_direction_mₑ": {"at 5° from b": 4.1, "at 7° from the normal to the ab plane": 12, "at 4° from the normal to the bc plane": 19}, "hole_density_of_states_mass_mₑ": 7.8, "effective_density_of_valence_states_at_300_K_per_cm3": 5.5e+20, "distance_to_the_next_valence_band_of_its_spin_eV": 0.14}, "ground_state": {"method": "r²SCAN+rVV10", "program": "dft", "energy_above_hull_meV_per_atom": 18, "magnetic_order": "antiferromagnetic"}, "notes_on_the_results": {"notes": ["Electrons: 2.28 mₑ at 2° from b, 40.1 at 20° from [10−1] and 85 at 18° from [101], with a harmonic mean of 6.32. Their density-of-states mass, with all bands and valleys, is 6.18 mₑ. At the edge's own wavevector, the next band of its spin lies 0.15 eV higher. Among the states within 0.1 eV of the edge, that vertical distance falls to about 0.05 eV.", "The gap of these bands, 0.23 eV, is well under HSE06's, 1.16, so their edges may be other states than the real ones, or have other shapes.", "The magnetic cell is twice as large as the crystal's primitive cell. That folds the bands, so the next band can be the same one, brought from another wavevector.", "The remaining notes are on the crystal's structure and ground state.", "The crystal's relaxation moved far from the starting structure.", "The crystal's strongest bonds, judged by their lengths, formed chains before its relaxation, and now form a three-dimensional network.", "By the formula's charges, its Ir has four 5d electrons, and in an octahedron spin–orbit coupling usually leaves such an ion with no moment (J = 0). So the real crystal may well have no moments on Ir, and no order of them. In our tests K₂OsBr₆ and Ba₂YIrO₆ kept their moments even with the coupling, though both are really non-magnetic (Warzanowski et al., doi:10.1103/PhysRevB.108.125120, 2023; and Hammerath et al., arXiv:1707.06027, 2017)."], "on_the_method": {"known_error": "We have no test on magnets or on bands as narrow as its electrons' and holes', whose masses depend strongly on the functional, and whose real carriers often hop as small polarons."}}, "run_times": {"this_property": ["r²SCAN+rVV10 single point with band energies, 5 runs (24 atoms, 192 k-points, spin-polarised): from 56 s (bands at 320 k-points) to 3.5 min (bands at 1 k-point) on 16 vCPUs, summing to 11 min.", "BoltzTraP2, band interpolation and Boltzmann transport (24 atoms, 12 bands, 300 irreducible k-points): 4 s on 4 vCPUs (Intel Xeon).", "Together these used 2.9 vCPU-hours."]}}